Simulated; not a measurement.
{"material": "A free film of tetragonal (P4₂/nmc) Hf0.5Zr0.5O2 with (100) faces, 8 layers of cations thick, at its crystal's own lattice, with 1 × (NH3 taken up) on each face of the cell", "series": ["A free film of tetragonal (P4₂/nmc) Hf0.5Zr0.5O2 with (100) faces, 8 layers of cations thick, at its crystal's own lattice, with both faces ended alike. What changes is the ending.", "A free film of a compound in the phase tetragonal (P4₂/nmc) with (100) faces, 8 layers of cations thick, at its crystal's own lattice, with 1 × (NH3 taken up) on each face of the cell. What changes is the compound.", "A free film of Hf0.5Zr0.5O2 with faces that come from the fluorite cube's {110}, 8 layers of cations thick, at its crystal's own lattice, with 1 × (NH3 taken up) on each face of the cell. What changes is the phase and its face.", "A free film of tetragonal (P4₂/nmc) Hf0.5Zr0.5O2 with (100) faces, 8 layers of cations thick, at its crystal's own lattice, with n × (NH3 taken up) on each face of the cell. What changes is the number n."], "method": "Plane-wave PAW DFT in VASP 6.6.1, with static nuclei and a 600 eV cutoff, on a neutral periodic film of Hf8Zr8O32H6N2 with 14 Å of vacuum and a dipole correction. It was cut from the crystal's r²SCAN+rVV10 structure (indexed on a cell of 3.580, 3.580 and 5.181 Å at 90.0°, 90.0° and 90.0°), with a face of 5.181 × 7.160 Å at 90.0°. Hf and Zr fill alternate planes, which cross the film. Energies are on a 2×1 k-mesh that is shifted off Γ. Levels are on a 2×2 one with Γ, which can miss a band's edge, and so are HSE06's energies, as differences from r²SCAN+rVV10's. One-shot HSE06 is HSE06's energy and levels on r²SCAN+rVV10's orbitals, without self-consistency. There is no vibrational energy, substrate or electrode. The learned potential PET-MAD, with an electrostatic term of ours, relaxed 483 arrangements of a face on 1 cut of the crystal, with the inside held, and then 48 whole films. It also relaxed 10 starts made from the forms that like films take at another thickness or strain, in a smaller cell or in a like compound, or from its own with Hf and Zr exchanged. With steps from PET-MAD, r²SCAN+rVV10 relaxed 4 structures, and this is the lowest that keeps the phase. The others ended +0.13, +0.14 and -0.40 eV from it. No larger cell was searched, and no other phase unless this film or a like one fell into it. Every atom was free, with no symmetry. The other functionals' values are single points on that structure and on its crystal's. By our own marks, a film keeps its phase if at most a twentieth of its middle layers' bonds break, as few are new, and as vectors they lie within 0.3 Å of the crystal's on average, and keep 40% of the differences between their lengths. A bond that moves by over 1.2 Å counts as broken.", "known_errors": ["r²SCAN+rVV10's adsorption energies of water, with no vibrations, against 10 heats measured on oxides' powders: 39% off on average (our mark is 25%), and 10 are too large in size; the changes between them are 59% off (mark 50%), and 26 of 33 go the right way. This missed our marks.", "r²SCAN+rVV10's adsorption energies of water and ammonia, with no vibrations, against 6 from thermal desorption off single faces of TiO2 and MgO: 24% off on average (our mark is 25%), and 5 are too large in size; the changes between them are 40% off (mark 50%), and 6 of 6 go the right way. This met our marks.", "r²SCAN+rVV10's surface energies with water, against 7 measured on powders: 62% off on average (our mark is 25%), and 0 are too large in size; the changes between them are 92% off (mark 50%), and 13 of 17 go the right way. This missed our marks.", "The crystals' ionisation energies in HSE06, one-shot or self-consistent, against 9 from photoemission on oxides and GaN: 7% off on average (our mark is 10%), and 3 are too large in size; the changes between them are 71% off (mark 50%), and 24 of 27 go the right way. This missed our marks.", "A search with twice the effort, from another seed, found a lower form, by over 0.02 J/m², in 3 of 34 films with an ending or moved ions that keep their phase. The largest gain was 0.09 J/m², or 8% of their mean surface energy.", "The records give the forms so found, but a film with no such start may have missed as much.", "With hydrogen on the faces, the levels depend on which of several nearly tied arrangements is lowest. In 33 of our first 94 watered films with several forms, those within 0.1 eV of each other differed by over 0.5 eV in the vacuum's step, and by up to 1.9 eV, or 30% of an ionisation energy.", "In PBEsol, Quantum ESPRESSO's energies for each area differ from VASP's by 1.1% on average, in 82 of our bare films.", "On average over the 306 of our bare Hf0.5Zr0.5O2 films that had both, one-shot HSE06 differs from self-consistent HSE06 by 0.2% in the energy for each area, +0.05 eV (+0.6%) in the ionisation energy and +0.13 eV (+2.4%) in the gap."], "doubts": ["Some of these results are doubtful; see the notes after them."], "thickness_at_the_crystal's_density_nm": 1.43, "r²SCAN+rVV10_phase": "Of the 96 bonds that its middle has as cut, it has broken 2, and it has made 0 new. As vectors they lie 0.20 Å from the crystal's, and have 97% of the differences between their lengths. The coordination there is 6.5. So it keeps its phase. It is only metastable, as another film that was found lies 0.40 eV a cell (25 meV per cation) lower in r²SCAN+rVV10, at the same lattice. Of the 96 bonds that that one's middle has as cut, it has broken 12, and it has made 0 new. As vectors they lie 0.39 Å from the crystal's, and have 124% of the differences between their lengths. The coordination there is 6.3. So it has left its phase, as it was cut. Of the compound's crystals that we calculated, each turned and strained to fit, the nearest to its middle is tetragonal (P4₂/nmc), with the atoms a root-mean-square 0.22 Å off, and the next is polar orthorhombic (Pca2₁), at 0.45 Å. That is no close fit.", "energies": {"about": "The film's energy over that of its crystal and the gases, for the area of its two faces, so it's their mean. The cell takes up 2 NH3, as free molecules at 0 K.", "surface_energy_J_per_m2": {"r²SCAN+rVV10": 1.174, "r²SCAN": 0.99, "PBEsol": 0.895, "LDA": 0.964, "one-shot HSE06": 0.905, "spread_as_percent_of_the_main_value": 24}, "the_compound's_usual_phase": "monoclinic (P2₁/c)", "the_film's_energy_over_that_phase's_crystal_and_the_gases_meV_per_cation": {"r²SCAN+rVV10": 434.4, "r²SCAN": 400.1, "PBEsol": 365.7, "LDA": 363.5, "one-shot HSE06": 387.4}, "its_own_crystal's_part_of_that_meV_per_cation": {"r²SCAN+rVV10": 94.5, "r²SCAN": 113.7, "PBEsol": 106.7, "LDA": 84.5, "one-shot HSE06": 125.5}, "coverage": "2.70 × (NH3 taken up) per nm²", "energy_of_the_change_from_the_bare_film_eV": {"for": "each (NH3 taken up)", "r²SCAN+rVV10": -1.683, "r²SCAN": -1.52, "PBEsol": -1.515, "LDA": -2.009, "one-shot HSE06": -1.479, "methods_agree_on_the_sign": "yes"}}, "r²SCAN+rVV10_stress": {"about": "The film's stress beyond its crystal's, as the mean of its two faces. It's positive where a face would shrink, and x is along the cell's first axis.", "surface_stress_N_per_m": {"xx": -1.91, "yy": 1.77, "xy": 1.01}}, "levels_eV": {"the_top's_vacuum_over_the_bottom's": {"r²SCAN+rVV10": 0.0, "r²SCAN": 0.0, "PBEsol": 0.0, "LDA": 0.0}, "about_the_edges": "Against the vacuum beside each face. The film's own edges are its last filled and first empty levels, wherever in the film they lie. The crystal's edges are those of the bulk, placed by the mean potential at the middle layers' cations, so they leave out surface states and confinement.", "the_film's_own_edges": {"r²SCAN+rVV10": {"top": {"ionisation_energy": 5.7, "electron_affinity": 1.65}, "bottom": {"ionisation_energy": 5.7, "electron_affinity": 1.65}, "gap": 4.05}, "one-shot HSE06": {"top": {"ionisation_energy": 6.38, "electron_affinity": 1.22}, "bottom": {"ionisation_energy": 6.37, "electron_affinity": 1.21}, "gap": 5.16}}, "the_crystal's_edges": {"r²SCAN+rVV10": {"top": {"ionisation_energy": 6.34, "electron_affinity": 1.53}, "bottom": {"ionisation_energy": 6.33, "electron_affinity": 1.52}, "gap": 4.81}, "one-shot HSE06": {"top": {"ionisation_energy": 7.04, "electron_affinity": 1.03}, "bottom": {"ionisation_energy": 7.04, "electron_affinity": 1.02}, "gap": 6.01}}, "change_in_the_crystal's_ionisation_energy_from_the_bare_film_as_the_faces'_mean": {"r²SCAN+rVV10": -0.89, "one-shot HSE06": -0.89, "methods_agree_on_the_sign": "yes"}}, "r²SCAN+rVV10_structure": {"about": "Coordinations are Hoppe's effective ones, with their weighted bond lengths. An anion's charge is Bader's, with its hydrogens'. A face's anions are those down to 1.2 Å under its outer layer of cations.", "space_group_within_0.05_A": "P-1", "its_cut_leaves_two_like_faces": true, "the_crystal": {"coordination": 6.7, "bond_A": 2.15, "bader_charge_e": 2.68, "anions": ["8 O on 4 cations at 2.22 Å, -1.34 e"]}, "layers_of_cations_from_the_top": {"coordination": [5.9, 7.0, 6.4, 6.6, 6.6, 6.4, 7.0, 5.9], "bond_A": [2.096, 2.162, 2.137, 2.148, 2.148, 2.137, 2.163, 2.096], "bader_charge_e": [2.61, 2.68, 2.67, 2.68, 2.68, 2.67, 2.68, 2.61]}, "spacings_between_them_A": [1.423, 2.069, 1.62, 1.956, 1.62, 2.068, 1.424], "their_changes_from_the_crystal's_percent": [-20.5, 15.6, -9.5, 9.3, -9.5, 15.5, -20.4], "each_face's_anions_and_any_foreign_ones_inside": {"top": ["1 NH2 on 1 cation at 2.10 Å, -0.61 e", "3 O on 3 cations at 2.10 Å, -1.31 e", "1 OH on 2 cations at 2.20 Å, -0.73 e"], "bottom": ["1 NH2 on 1 cation at 2.10 Å, -0.61 e", "3 O on 3 cations at 2.10 Å, -1.31 e", "1 OH on 2 cations at 2.20 Å, -0.73 e"]}, "cell_A": [[5.181, 0.0, 0.0], [0.0, 7.16, 0.0], [0.0, 0.0, 31.4]], "fractional_positions": {"H": "0.0270 0.8921 0.7774; 0.8389 0.7082 0.7750; 0.7477 0.9896 0.7274; 0.7513 0.7616 0.2726; 0.6596 0.0427 0.2249; 0.4714 0.8588 0.2226", "N": "0.9439 0.7992 0.7573; 0.5547 0.9518 0.2426", "O": "0.7339 0.0827 0.7044; 0.3139 0.4871 0.7038; 0.8314 0.4913 0.7004; 0.2403 0.9920 0.6955; 0.8309 0.7703 0.6484; 0.3407 0.7308 0.6422; 0.3463 0.2620 0.6408; 0.8408 0.2535 0.6390; 0.2290 0.9992 0.5890; 0.7008 0.5226 0.5884; 0.7264 0.9952 0.5855; 0.1922 0.4961 0.5792; 0.3046 0.7582 0.5302; 0.8017 0.2540 0.5288; 0.8039 0.7494 0.5277; 0.3062 0.2413 0.5276; 0.1924 0.5099 0.4723; 0.6948 0.0016 0.4723; 0.6969 0.4972 0.4711; 0.1941 0.9929 0.4698; 0.3067 0.2551 0.4208; 0.7721 0.7561 0.4144; 0.7981 0.2283 0.4115; 0.2694 0.7520 0.4110; 0.6583 0.4976 0.3609; 0.1529 0.4892 0.3591; 0.1584 0.0204 0.3578; 0.6681 0.9808 0.3515; 0.2586 0.7592 0.3045; 0.6676 0.2599 0.2996; 0.1851 0.2641 0.2962; 0.7651 0.6684 0.2956", "Hf": "0.0854 0.7188 0.6975; 0.5785 0.4986 0.6516; 0.0255 0.2421 0.5810; 0.5139 0.9982 0.5305; 0.9847 0.7529 0.4695; 0.4731 0.5093 0.4189; 0.9205 0.2526 0.3484; 0.4135 0.0324 0.3025", "Zr": "0.0748 0.2540 0.6904; 0.5328 0.9953 0.6457; 0.0144 0.7487 0.5844; 0.5027 0.5028 0.5317; 0.9960 0.2483 0.4682; 0.4845 0.0025 0.4156; 0.9662 0.7559 0.3543; 0.4242 0.4972 0.3095"}}, "notes_on_the_results": {"doubts": ["The bare film that its change counts from is only metastable, 0.30 J/m² over one that has left the phase, in r²SCAN+rVV10.", "No barrier towards the lower film was calculated, so this one may only rest on a shoulder on the way there."]}, "run_times": ["a crystal's r²SCAN+rVV10 relaxation in VASP, with steps from PET-MAD, 6 runs (12 to 24 atoms): 246 to 776 s each on 16 vCPUs (AMD EPYC, Intel Xeon).", "a search of the faces with the learned potential PET-MAD, 5 runs (48 to 56 atoms): 225 to 532 s each on 16 vCPUs (AMD EPYC, Intel Xeon).", "a film's r²SCAN+rVV10 relaxation in VASP, with steps from PET-MAD, 11 runs (48 to 56 atoms): 523 to 2,187 s each on 16 vCPUs (AMD EPYC, Intel Xeon).", "relaxations with the learned potential PET-MAD, 5 runs (48 to 56 atoms): 63 to 115 s each on 8 vCPUs (AMD EPYC, Intel Xeon).", "a film's single points in VASP, in r²SCAN+rVV10, r²SCAN, PBEsol and the LDA, with Bader's charges by critic2, 2 runs (48 to 56 atoms): 648 to 725 s each on 16 vCPUs (AMD EPYC).", "a film's one-shot HSE06 single point in VASP, after one in r²SCAN+rVV10, 2 runs (48 to 56 atoms): 612 to 1,276 s each on 16 vCPUs (AMD EPYC).", "a crystal's single points in VASP, in r²SCAN+rVV10, r²SCAN, PBEsol and the LDA, with Bader's charges by critic2 (12 atoms): 167 s on 8 vCPUs (AMD EPYC).", "a crystal's one-shot HSE06 single point in VASP, after one in r²SCAN+rVV10, 3 runs (12 atoms): 121 to 210 s each on 8 vCPUs (AMD EPYC, Intel Xeon).", "a crystal's single points in VASP, in r²SCAN+rVV10, r²SCAN, PBEsol and the LDA, with Bader's charges by critic2, 2 runs (12 atoms): 173 to 322 s each on 16 vCPUs (AMD EPYC).", "a film's HSE06 single point in VASP, after one in r²SCAN+rVV10 (48 atoms): 4,348 s on 32 vCPUs (AMD EPYC).", "a crystal's HSE06 single point in VASP, after one in r²SCAN+rVV10 (12 atoms): 1,375 s on 32 vCPUs (AMD EPYC).", "a molecule's r²SCAN+rVV10 relaxation in VASP, and its single points in the other functionals (4 atoms): 344 s on 16 vCPUs (Intel Xeon)."]}